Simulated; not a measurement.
{"formula": "Y2MgRhO6", "space_group": "P2_1/c", "property": "electronic permittivity and Born charges", "method": {"name": "HSE06 perturbation theory, with the ions held, on the structure from r²SCAN, in its magnetic order", "program": "dft", "known_error": "In our tests of HSE06 on 15 magnetic insulators, beside four in which it gave no value or didn't finish, the electronic permittivity was typically 6% from the measured one, and no crystal's mean error was much over 10%, except in two compounds of Eu, whose values were 20 and 51% too high, but no tested crystal had a moment on a 4d or 5d metal."}, "notes": ["The indices and the reflectance, at normal incidence, hold well below the gap and above the vibrations, and the polarisability is by Clausius and Mossotti's relation. A single permittivity is a mean over directions, and the single index and the reflectance follow from the mean electronic permittivity. The principal indices are listed lowest first, and the birefringence is their spread.", "Tensors have x along a and y in the plane of a and b, and a Born tensor is that of the atom at its site's listed position, with a row for each direction of the field. An element's sites are numbered in the structure's order.", "The structure's stability wasn't tested in HSE06.", "The remaining notes are on the crystal's structure and ground state.", "r²SCAN can choose the wrong magnetic order, or give one to a crystal that really has none."], "caution": "Some of these results are doubtful; see the notes after them.", "values": {"electronic_permittivity": 5.0, "refractive_index": 2.24, "principal_refractive_indices": [2.17, 2.266, 2.273], "birefringence": 0.104, "reflectance_below_the_gap": 0.146, "electronic_polarisability_Å3_per_formula_unit": 15.5, "electronic_permittivity_tensor": [[4.71, 0, -0.02], [0, 5.13, 0], [-0.02, 0, 5.17]], "born_charges_e": [{"site": "Y", "mean": 3.89, "tensor": [[3.93, 0.01, -0.31], [-0.48, 4.05, 0.22], [0.17, 0.57, 3.7]]}, {"site": "Mg", "mean": 2.58, "tensor": [[2.42, -0.18, 0.46], [0.5, 2.68, 0.05], [-0.44, 0.11, 2.64]]}, {"site": "Rh", "mean": 3.7, "tensor": [[3.04, -0.84, 0.41], [-0.94, 3.84, 0.23], [0.18, 0.18, 4.21]]}, {"site": "O1", "mean": -2.4, "tensor": [[-2.2, -0.16, -0.54], [-0.29, -1.98, 0.13], [-0.59, 0.29, -3.01]]}, {"site": "O2", "mean": -2.22, "tensor": [[-2.48, 0.3, 0.11], [0.2, -2.16, -0.15], [0.29, -0.07, -2.03]]}, {"site": "O3", "mean": -2.41, "tensor": [[-1.98, -0.63, 0.31], [-0.55, -3.17, 0.53], [0.26, 0.58, -2.09]]}]}, "structure": {"cell": {"a": 5.295, "b": 5.64, "c": 9.279, "beta": 125.14}, "sites": [["Y", "4e", 0.2703, 0.0728, 0.7474], ["Mg", "2a", 0, 0, 0], ["Rh", "2d", 0.5, 0, 0.5], ["O", "4e", 0.1378, 0.0404, 0.2537], ["O", "4e", 0.2491, 0.6952, 0.0597], ["O", "4e", 0.3773, 0.2015, 0.0598]], "relaxed_in": "r²SCAN", "starting_structure": "a calculated one from the Open Quantum Materials Database"}, "ground_state": {"method": "r²SCAN", "program": "dft", "energy_above_hull_meV_per_atom": 20, "magnetic_order": "antiferromagnetic"}, "notes_on_the_results": {"notes": ["Where the gap without exact exchange is narrow or closed, as it is here, HSE06's electronic permittivity can be far off.", "The remaining notes are on the crystal's structure and ground state.", "Without a U, the gap in r²SCAN of a compound with moments on an open d shell can be several times too narrow.", "The ground state leaves out spin–orbit coupling, which is strong on Rh, and can change or remove the moments, and with them the order and any gap."]}, "run_times": {"this_property": ["HSE06 single point (40 atoms, 16 k-points, spin-polarised): 2.1 min on 16 vCPUs (AMD EPYC).", "HSE06 DFPT permittivity and Born charges with their ground state (40 atoms, 16 k-points, further k-points of its own for the field's response, spin-polarised): 16 min on 32 vCPUs (AMD EPYC).", "Together these used 9.2 vCPU-hours."]}}